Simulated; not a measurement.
{"formula": "Ba2GaAl3", "space_group": "Pmm2", "property": "magnetic ground state among collinear orders", "method": {"name": "r²SCAN", "program": "dft", "known_error": "On metals with no moment on V to Ni or in an f shell in our tests, it told rightly whether a magnet has a net moment or is an antiferromagnet in 4 of 7, gave moments to 7 of 18 that have no magnetic order, and made weak magnets' moments several times too large. Its competing phases and elements may have used any of our builds. Put on one zero, their energies agreed within 0.13 meV per atom in nine of ten, but about one magnetic run in fifty ended in another state."}, "notes": ["The moments are spins alone, and a site's is that within a sphere whose radius is about 0.4 of its atom's shortest bond.", "A label such as Al1 counts that element's sites, in the structure's order.", "The polarisation is averaged over about 0.1 eV."], "caution": "Some of these results are doubtful; see the notes after them.", "values": {"magnetic_order": "ferrimagnetic", "kind_of_order_is_decided_in_this_method": true, "net_moment_μB_per_formula_unit": 0.08, "magnetisation_T": 0.005, "site_moments_μB": {"Ga": -0.07, "Al1": 0.07, "Al2": 0.08, "Al3": -0.08}, "spin_polarisation_at_fermi_level_percent": 30, "list_of_orders": [{"order": "weak moments", "energy_meV_per_magnetic_atom": 0}, {"order": "no moments", "energy_meV_per_magnetic_atom": 8.6}]}, "structure": {"cell": {"a": 4.533, "b": 5.158, "c": 7.867}, "sites": [["Ba", "1a", 0, 0, 0], ["Ba", "1c", 0.5, 0, 0.4949], ["Ga", "1b", 0, 0.5, 0.3309], ["Al", "1b", 0, 0.5, 0.6593], ["Al", "1d", 0.5, 0.5, 0.1679], ["Al", "1d", 0.5, 0.5, 0.8306]], "relaxed_in": "r²SCAN", "starting_structure": "a calculated one from the Alexandria database"}, "ground_state": {"method": "r²SCAN", "program": "dft", "energy_above_hull_meV_per_atom": 25}, "notes_on_the_results": {"notes": ["By their coarse meshes of k-points, the list's energies can be several meV off.", "Spins are opposed in all of the Al1–Ga pairs at 2.58 Å and in all of the Al2–Ga pairs at 2.60 Å. DFT often gives a metal weak moments that the real one lacks, so this one's may not be real.", "This is the lowest state found from two collinear starts. The list's distances and energies, per Ga or Al atom, are from rougher runs with fewer k-points, on the structure relaxed from parallel spins. With the two compared states relaxed and with the full k-points, the best other state whose large spins aren't parallel, which has no moments, lies 7.8 meV per Ga or Al atom higher."]}}